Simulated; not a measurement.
{"formula": "ZnAl2Te4", "space_group": "Fd-3m", "property": "spin–orbit splittings at the band edges", "method": {"name": "r²SCAN with spin–orbit coupling", "program": "dft", "known_error": "In our tests on 11 semiconductors with no atom heavier than tellurium, r²SCAN's split-off energies were typically 5% under the measured ones (in Carrier and Wei, arXiv:cond-mat/0403409), while its gaps are usually too narrow, and its spin splittings have had only one test against measurement (Sakano et al., arXiv:1205.3005)."}, "notes": ["The bands, and so the gap, were made self-consistent with spin–orbit coupling, with no atom moved.", "The crystal has an inversion, which with time reversal keeps every level twofold, so no band's spins are split.", "Coordinates of k are in the reciprocal axes of the conventional cell.", "The remaining notes are on the crystal's structure and ground state.", "Without spin–orbit coupling, a narrow gap in r²SCAN+rVV10 of a compound of Sb, Te, Hg or Tl can be too wide as well as too narrow.", "With spin–orbit coupling a gap in r²SCAN+rVV10 is usually too narrow, so it needn't be nearer the real one than the gap without."], "caution": "The crystal's structure or ground state is in some doubt; see the notes after the results.", "values": {"r²SCAN_gap_without_the_coupling_eV": 0.9, "r²SCAN_gap_with_the_coupling_eV": 0.68, "valence_top_at": "near k = (0.21, 0.21, 0.21)", "conduction_bottom_at": "Γ", "valence_spin_splitting_meV": 0, "valence_spin_splitting_coefficient_α_eV_Å": 0, "conduction_spin_splitting_meV": 0, "conduction_spin_splitting_coefficient_α_eV_Å": 0}, "structure": {"origin_choice": 2, "cell": {"a": 11.5}, "sites": [["Zn", "8a", 0.125, 0.125, 0.125], ["Al", "16d", 0.5, 0.5, 0.5], ["Te", "32e", 0.2579, 0.2579, 0.2579]], "relaxed_in": "r²SCAN+rVV10", "starting_structure": "a calculated one from the Open Quantum Materials Database"}, "ground_state": {"method": "r²SCAN+rVV10", "program": "dft", "energy_above_hull_meV_per_atom": 72, "magnetic_order": "none"}, "notes_on_the_results": {"notes": ["Without the coupling, neither edge is a threefold level that lies clear of the other bands, so no split-off energy is given.", "The remaining notes are on the crystal's structure and ground state.", "The crystal lies 72 meV per atom above another structure of this formula, a measured one (COD 1537369) in space group I-4."]}, "run_times": {"this_property": ["r²SCAN single point, 2 runs (14 atoms): 4 s (3×3×3 k-mesh) and 8 s (5×5×5 k-mesh) on 4 vCPUs (Intel Xeon).", "r²SCAN single point with band energies, 3 runs (14 atoms, 4×4×4 k-mesh): from 8 s (bands at 9 k-points) to 17 s (bands at 33 k-points) on 4 vCPUs (Intel Xeon), summing to 39 s.", "r²SCAN+SOC single point with band energies (14 atoms, 4×4×4 k-mesh, with a search for the band edges over many further k-points): 11 s on 16 vCPUs (AMD EPYC).", "Together these used 6.3 vCPU-minutes."]}}